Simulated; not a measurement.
{"formula": "Au2Al", "space_group": "Pnma", "property": "Seebeck coefficient against doping and temperature", "of": {"carriers": "electrons"}, "method": {"name": "Boltzmann equation at a constant relaxation time, on HSE06's bands with spin–orbit coupling, as our own script fitted them to its levels and r²SCAN's", "program": "The DFT code and BoltzTraP2 26.3.1", "known_error": "In our tests on five undoped semimetals at 300 K, it had the wrong sign in two, and missed the measured coefficients by 8 to 79 μV/K, while it gave another, Fe₂VAl, a false gap of about 1 eV. In later tests with the DFT code on ScAs and WSi₂, whose bands overlap by over 1 eV, it had the right signs, and missed their small coefficients by up to 7 μV/K. Our only test on a doped crystal whose bands overlap by over 0.1 eV in r²SCAN was Cu₃SbSe₄, which is really a semiconductor, and there it missed measured coefficients by up to 370 μV/K."}, "notes": ["Each mass is that of one parabolic band with as many electrons and the same conductivity or Seebeck coefficient. Those are of the electrons alone, and count the undoped crystal's own among them.", "The values without an axis are for grains of all orientations side by side.", "While one sign of carrier conducts, the coefficient depends on how the relaxation time changes with energy, and not on its length. The second set of values has scattering in proportion to the density of states, which in doped crystals missed measurements by more, nearly always falling short, and sometimes had the wrong sign. Among undoped semimetals it had the measured sign in CoSi, NbP, NbAs, TaAs and ScAs, but on r²SCAN's bands not in Fe₂VAl.", "Doping only moves the Fermi level in the static crystal's bands, which is crude at 10²¹ per cm³. Phonon drag and polarons are left out, and whether the crystal can be so doped or so heated isn't calculated."], "caution": "Some of these results are doubtful; see the notes after them.", "values": {"seebeck_coefficient_microvolt_per_K": null}, "structure": {"cell": {"a": 6.801, "b": 3.245, "c": 8.959}, "sites": [["Au", "4c", 0.0851, 0.25, 0.1153], ["Au", "4c", 0.1491, 0.25, 0.4231], ["Al", "4c", 0.1333, 0.25, 0.7222]], "relaxed_in": "r²SCAN", "starting_structure": "a calculated one from the Materials Project"}, "ground_state": {"method": "r²SCAN", "program": "dft", "energy_above_hull_meV_per_atom": 5, "magnetic_order": "none"}, "notes_on_the_results": {"notes": ["The interpolation misses further points by about 25 meV, which is more than our check allows. So the figures are only a guide, and aren't counted as this crystal's values.", "The bands are r²SCAN's, corrected by a fit to HSE06's own levels at 63 k-points. Near the edges the fit misses a point that is left out of it by about 17 meV, on average.", "The bands have an overlap of 1.95 eV, against an overlap of 1.81 eV in r²SCAN with spin–orbit coupling. A narrow gap or an overlap can change much with the method, and these results with it. HSE06 was made self-consistent on a thin k-mesh, which can widen a narrow gap by about 0.05 eV.", "Within 0.3 eV of their bottom, the conduction bands have minima at the zone-boundary point k = (0.5, 0.5, 0) (one valley, shared by 2 bands) and at the zone-boundary point k = (0, 0.5, 0.5) (one valley, shared by 2 bands, 0.12 eV higher). Here k is in the reciprocal axes of the conventional cell. Valleys with a barrier of under 15 meV between them count as one.", "BoltzTraP2 interpolated the bands from 784 k-points that symmetry leaves distinct, and misses further points in and around the overlap by about 25 meV.", "If the real crystal has a gap, even HSE06 may leave it too narrow or closed, since the structure was relaxed without one, which can move the bonds that set it.", "The undoped crystal's own electrons and holes change the coefficient by 10 μV/K or more up to 10²¹ per cm³ at 300 K, up to 10²¹ at 600 K and up to 10²¹ at 900 K, and the second set's often at heavier doping and lower temperature too. Those values, of which some even have their sign reversed, hang on the overlap, and on giving electrons and holes the same relaxation time.", "The undoped values hang on the overlap, and the coefficient above all on the assumption that electrons and holes have the same relaxation time. At 300, 600 and 900 K the two sets disagree even in its sign, so the bands alone don't settle it.", "No doping that was calculated gives the coefficient the carriers' own sign, so they have no power factor."]}, "run_times": {"this_property": ["r²SCAN+SOC single point with band energies, 15 runs (12 atoms, 264 k-points): from 19 s (bands at 9 k-points) to 39 s (bands at 85 k-points) on 16 vCPUs, summing to 8.1 min.", "Gaussian-process model of a hybrid's correction to the bands, 5 runs: 1 s each on 4 vCPUs (Intel Xeon), summing to 5 s.", "HSE06+SOC single point with band energies, 5 runs (12 atoms, 20 k-points, light settings): from 5.0 min (bands at 9 k-points) to 7.5 min (bands at 12 k-points) on 16 vCPUs (AMD EPYC), summing to 33 min.", "BoltzTraP2, band interpolation and Boltzmann transport (12 atoms, 14 bands, 784 irreducible k-points): 21 s on 4 vCPUs (Intel Xeon).", "BoltzTraP2, band interpolation and search for valleys (12 atoms, 14 bands, 784 irreducible k-points): 17 s on 4 vCPUs (Intel Xeon).", "Together these used 11 vCPU-hours."]}}